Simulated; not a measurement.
{"stack_from_the_bottom_up": "W(110) | Pd3Si-terminated Pd2Si(0001)", "subject": "The electrical resistance and the adhesion of a clean, sharp join of two conductors, as at the floor of a via in a chip's wiring.", "series": ["Sharp joins with W(110) (what changes is the other conductor, and with it the match of the lattices)", "Sharp joins with Pd3Si-terminated Pd2Si(0001) (what changes is the other conductor, and with it the match of the lattices)"], "method": {"structure": "Plane-wave PAW r²SCAN in our DFT code, at 0 K, with a smooth cutoff centred on 450 eV and no spin–orbit coupling. The slab has 235 atoms and 147 Å², with vacuum beyond it and a dipole correction. Its crystals share one plane lattice, at which each bulk was relaxed along the normal. Each lead's outer planes keep that bulk's spacing, and the upper ones move as one block. The rest was relaxed with 8 k-points in the plane and 0.2 eV of Gaussian smearing, without spin.", "search": "The learned potentials PET-MAD-XS and PET-MAD proposed forms, in 720 relaxations and short anneals. Those varied each crystal's translation and twin, and the number of each lead's atoms at its face (by whole formula units), which come from or go to its bulk. 2 of 2 independent searches ended within 0.01 J/m² of PET-MAD's lowest. r²SCAN relaxed 6 forms, and the lowest that kept both leads' crystals whole is given. The faces, their terminations and orientation, and the repeat were chosen, and not searched. The interfaces were kept sharp, so mixing and reaction weren't tried.", "resistance": "Landauer transmission at zero bias between two semi-infinite perfect crystals, from plane-wave PAW DFT in our DFT code, in r²SCAN, PBEsol, LAK (the meta-GGA of Lebeda, Aschebrock and Kümmel) and PBEsol+SOC (with spin–orbit coupling), all on one structure. The junction's potential comes from a slab of 448 atoms, with about 15 Å or more of each crystal, k-points that span 38 Å or more, a Gaussian smearing of 0.1 eV and no search for lower electronic states. Each crystal's potential comes from a bulk run of its own. The plane waves fade out smoothly around 390 eV in r²SCAN, 360 eV in PBEsol, 570 eV in LAK and 360 eV in PBEsol+SOC. The conductance per area, G, is averaged over the electrons' energies at 300 K, with the atoms at rest, and is summed over 34 inequivalent k-points in r²SCAN, on a fixed mesh of 8×8. With G₁ and G₂ the perfect crystals' ballistic conductances, the specific resistance is 1/G − (1/G₁ + 1/G₂)/2, a formula that takes the arriving electrons' directions to be randomised. 1 fΩ m² is 10⁻¹⁵ Ω m².", "adhesion": "The work of adhesion parts two materials. A bare lead is left with a perfect, pure face, for which any atoms come from or go to its bulk. Each half keeps the stack's plane lattice, and was shaken and relaxed by r²SCAN, with no search for reconstructions. The energies are single points with 12 k-points and 0.15 eV of smearing, extrapolated to none, each with a search for lower electronic states, which tries other magnetic orders in r²SCAN only. PBEsol and RPBE use r²SCAN's structures, scaled evenly to their own mean volume of the two leads."}, "checks_and_errors": {"resistance": "This method missed its lab check. On sharp joins of 27 pairs of elemental metals, the main method differed from the resistances measured in cold, mostly sputtered multilayers by a factor of 1.8 on average, with 16 too high, and several off by over threefold. A magnet counted by a quarter of the sum of its two spins' resistances. Without the 4 pairs that mix most in those samples the mean factor was 1.6. Where two pairs' measurements differ by over 75%, it ordered them rightly 83% of the time. Through a layer of h-BN it was many orders of magnitude under the one measurement, whose transferred sheet may not have been in clean contact. We found no usable measurement for a conducting liner, a residue or a compound's join. As a second code, SIESTA with TBtrans repeated 88 of our smaller junctions in PBEsol, on the same structures and by the same formula. Of those, 53 had a liner or residue, and 81 were drawn at random. It gave no result on 2 more. It hadn't finished 2 more. Our DFT code's whole resistance differed from SIESTA's by a median 1.9%, and by at most 17%.", "adhesion": "Works of adhesion missed our lab check, on 12 similar pairs, nearly all with Cu. Clean cells at 0 K differed from the measurements, most of which were made hot, by 99% of their size on average (10 too high).", "our_tests_of_these_stacks": "In 12 stacks, longer leads with refined k-points moved the resistance by under 4%, but by 9% through graphene. In eight, denser k-points moved the work by under 1%. Relaxing 4 Å more of each lead moved the work by up to 3%, and the resistance by up to 4% in six joins and by 5, 9 and 21% through three crystalline films. In 12 joins drawn at random, a search of twice the effort from another seed found a form over 0.01 J/m² lower once, by 0.02 J/m². Another orientation can change both values far more. ", "limits": "A real join is often rough, mixed or contaminated. A small repeat has no widely spaced misfit dislocations, and fixes the crystals' orientation and strain."}, "layers_in_r²SCAN": {"lower W": {"crystal": "bcc", "surface_cells": 21, "principal_strains_in_the_plane_percent": [0.5, -1.9], "strain_along_the_normal_percent": 0.6}, "upper Pd2Si": {"crystal": "Fe2P type", "surface_cells": 4, "principal_strains_in_the_plane_percent": [1.9, -0.5], "strain_along_the_normal_percent": -1.1, "least_angle_between_its_closest_rows_and_those_of_the_crystal_below_deg": 14}, "atoms_added_to_the_lower_and_the_upper_lead's_perfect_face": [0, 6]}, "resistance": {"by_method": {"r²SCAN": {"specific_resistance_fOhm_m2": 3.22, "conductance_per_fOhm_m2": 0.2052, "perfect_crystal's_ballistic_conductance_per_fOhm_m2": {"lower W": 0.816, "upper Pd2Si": 0.482}, "percent_of_channels_reflected": {"lower W": 74.9, "upper Pd2Si": 57.4}, "percent_that_must_reflect_for_want_of_a_channel_at_the_same_wavevector_of_this_cell": {"lower W": 42.0, "upper Pd2Si": 2.0}, "change_in_the_resistance_on_every_other_k_point_percent": 1.2}, "PBEsol": {"specific_resistance_fOhm_m2": 3.06, "conductance_per_fOhm_m2": 0.2144, "perfect_crystal's_ballistic_conductance_per_fOhm_m2": {"lower W": 0.892, "upper Pd2Si": 0.479}, "percent_of_channels_reflected": {"lower W": 76.0, "upper Pd2Si": 55.3}, "percent_that_must_reflect_for_want_of_a_channel_at_the_same_wavevector_of_this_cell": {"lower W": 47.0, "upper Pd2Si": 1.0}, "change_in_the_resistance_on_every_other_k_point_percent": 2.8}, "LAK": {"specific_resistance_fOhm_m2": 3.48, "conductance_per_fOhm_m2": 0.1921, "perfect_crystal's_ballistic_conductance_per_fOhm_m2": {"lower W": 0.712, "upper Pd2Si": 0.487}, "percent_of_channels_reflected": {"lower W": 73.0, "upper Pd2Si": 60.6}, "percent_that_must_reflect_for_want_of_a_channel_at_the_same_wavevector_of_this_cell": {"lower W": 36.0, "upper Pd2Si": 7.0}, "change_in_the_resistance_on_every_other_k_point_percent": 0.4}, "PBEsol+SOC": {"specific_resistance_fOhm_m2": 3.32, "conductance_per_fOhm_m2": 0.199, "perfect_crystal's_ballistic_conductance_per_fOhm_m2": {"lower W": 0.764, "upper Pd2Si": 0.476}, "percent_of_channels_reflected": {"lower W": 74.0, "upper Pd2Si": 58.2}, "percent_that_must_reflect_for_want_of_a_channel_at_the_same_wavevector_of_this_cell": {"lower W": 40.0, "upper Pd2Si": 4.0}, "change_in_the_resistance_on_every_other_k_point_percent": 1.0}}, "range_across_methods_as_percent_of_their_mean": 12.7, "what_it_adds_to_a_via_of_10_by_10_nm_in_r²SCAN_ohm": 32.2, "specific_resistance_if_the_join_scattered_every_electron_at_random_from_r²SCAN's_leads_fOhm_m2": 1.65}, "adhesion": {"lower W | upper Pd2Si": {"work_of_adhesion_J_m2": {"r²SCAN": 3.67, "PBEsol": 3.94, "RPBE": 3.02}, "work_functions_of_the_parted_faces_in_r²SCAN_eV": {"lower half": 4.89, "upper half": 4.62}}}, "other_low_forms": [{"r²SCAN_energy_over_the_given_form_J_m2": 0.018, "r²SCAN_specific_resistance_fOhm_m2": 3.56, "doubts": ["Some of these results are doubtful; see the notes after them."], "notes_on_the_results": {"doubts": ["In r²SCAN: a crystal's potential in the slab strays from its bulk's by over 0.15 eV somewhere, so the slab may be too short."]}}], "with_copper_for_comparison": {"Cu(111) | W(110)": {"specific_resistance_fOhm_m2": {"r²SCAN": 3.02, "PBEsol": 2.52, "LAK": 4.1, "PBEsol+SOC": 2.96}, "work_of_adhesion_J_m2": {"r²SCAN": 3.84, "PBEsol": 4.06, "RPBE": 3.1}}, "Cu(111) | Pd3Si-terminated Pd2Si(0001)": {"specific_resistance_fOhm_m2": {"r²SCAN": 2.01, "PBEsol": 2.02, "LAK": 2.01}, "work_of_adhesion_J_m2": {"r²SCAN": 2.41, "PBEsol": 2.61, "RPBE": 1.68}}}, "bonds_and_charges_in_r²SCAN": {"lower W | upper Pd2Si": {"spacing_of_the_two_first_layers_A": 2.24, "their_ranges_of_heights_A": [0.33, 0.86], "pairs_of_the_two_materials": {"W-Si": {"shortest_A": 2.47, "within_3.07_A": {"per_nm2": 12.2, "mean_A": 2.65}}, "W-Pd": {"shortest_A": 2.63, "within_3.41_A": {"per_nm2": 36.0, "mean_A": 2.93}}}, "atoms_at_the_interface": {"lower W": {"W": {"atoms": 21, "mean_bader_charge_e": 0.19}}, "upper Pd2Si": {"Si": {"atoms": 6, "mean_bader_charge_e": 0.46}, "Pd": {"atoms": 16, "mean_bader_charge_e": -0.47}}}}, "the leads' deeper relaxed planes": {"lower W": {"W": {"atoms": 42, "mean_bader_charge_e": 0.02}}, "upper Pd2Si": {"Si": {"atoms": 20, "mean_bader_charge_e": 0.78}, "Pd": {"atoms": 36, "mean_bader_charge_e": -0.43}}}, "net_bader_charge_e_per_nm2": {"lower W": 3.1, "upper Pd2Si": -3.1}}, "notes": ["In r²SCAN, PBEsol, LAK and PBEsol+SOC: a crystal's potential in the slab strays from its bulk's by over 0.15 eV somewhere, so the slab may be too short."], "structure": {"about": "The relaxed slab. Its first 42 atoms and its next 52 are perfect crystal, which the lower and the upper lead continue.", "cell_A": [[12.9564, 0.0, 0.0], [6.2362, 11.3535, 0.0], [0.0, 0.0, 36.0]], "atoms_A": [["W", 5.484, 3.244, 8.755], ["W", 5.734, 5.947, 8.755], ["W", 5.985, 8.65, 8.755], ["W", 0.0, 0.0, 8.755], ["W", 13.207, 2.703, 8.755], ["W", 13.458, 5.406, 8.755], ["W", 13.709, 8.11, 8.755], ["W", 13.96, 10.813, 8.755], ["W", 7.975, 2.163, 8.755], ["W", 8.225, 4.866, 8.755], ["W", 8.476, 7.569, 8.755], ["W", 8.727, 10.272, 8.755], ["W", 2.742, 1.622, 8.755], ["W", 2.993, 4.325, 8.755], ["W", 16.2, 7.028, 8.755], ["W", 16.451, 9.732, 8.755], ["W", 10.466, 1.081, 8.755], ["W", 10.716, 3.785, 8.755], ["W", 10.967, 6.488, 8.755], ["W", 11.218, 9.191, 8.755], ["W", 5.233, 0.541, 8.755], ["W", 6.855, 4.055, 6.5], ["W", 7.105, 6.758, 6.5], ["W", 7.356, 9.461, 6.5], ["W", 1.371, 0.811, 6.5], ["W", 14.578, 3.514, 6.5], ["W", 14.829, 6.217, 6.5], ["W", 15.08, 8.921, 6.5], ["W", 9.095, 0.27, 6.5], ["W", 9.345, 2.974, 6.5], ["W", 9.596, 5.677, 6.5], ["W", 9.847, 8.38, 6.5], ["W", 10.098, 11.083, 6.5], ["W", 4.113, 2.433, 6.5], ["W", 4.364, 5.136, 6.5], ["W", 4.614, 7.839, 6.5], ["W", 17.822, 10.543, 6.5], ["W", 11.836, 1.892, 6.5], ["W", 12.087, 4.595, 6.5], ["W", 12.338, 7.299, 6.5], ["W", 12.589, 10.002, 6.5], ["W", 6.604, 1.352, 6.5], ["Si", 12.286, 2.275, 25.082], ["Si", 5.808, 2.275, 25.082], ["Si", 15.404, 7.952, 25.082], ["Si", 8.926, 7.952, 25.082], ["Pd", 0.656, 0.034, 25.082], ["Pd", 7.135, 0.034, 25.082], ["Pd", 3.774, 5.711, 25.082], ["Pd", 10.253, 5.711, 25.082], ["Pd", 16.67, 10.153, 25.082], ["Pd", 10.191, 10.153, 25.082], ["Pd", 13.552, 4.477, 25.082], ["Pd", 7.073, 4.477, 25.082], ["Pd", 3.269, 2.226, 25.082], ["Pd", 9.747, 2.226, 25.082], ["Pd", 6.387, 7.903, 25.082], ["Pd", 12.866, 7.903, 25.082], ["Si", 5.651, 9.851, 26.813], ["Si", 12.129, 9.851, 26.813], ["Si", 2.533, 4.174, 26.813], ["Si", 9.011, 4.174, 26.813], ["Si", 2.602, 0.383, 26.813], ["Si", 9.08, 0.383, 26.813], ["Si", 5.72, 6.059, 26.813], ["Si", 12.198, 6.059, 26.813], ["Pd", 8.035, 9.458, 26.813], ["Pd", 14.513, 9.458, 26.813], ["Pd", 4.917, 3.781, 26.813], ["Pd", 11.395, 3.781, 26.813], ["Pd", 11.464, 0.763, 26.813], ["Pd", 4.986, 0.763, 26.813], ["Pd", 14.582, 6.44, 26.813], ["Pd", 8.104, 6.44, 26.813], ["Pd", 14.008, 2.268, 26.813], ["Pd", 7.53, 2.268, 26.813], ["Pd", 17.127, 7.945, 26.813], ["Pd", 10.648, 7.945, 26.813], ["Si", 12.286, 2.275, 28.544], ["Si", 5.808, 2.275, 28.544], ["Si", 15.404, 7.952, 28.544], ["Si", 8.926, 7.952, 28.544], ["Pd", 0.656, 0.034, 28.544], ["Pd", 7.135, 0.034, 28.544], ["Pd", 3.774, 5.711, 28.544], ["Pd", 10.253, 5.711, 28.544], ["Pd", 16.67, 10.153, 28.544], ["Pd", 10.191, 10.153, 28.544], ["Pd", 13.552, 4.477, 28.544], ["Pd", 7.073, 4.477, 28.544], ["Pd", 3.269, 2.226, 28.544], ["Pd", 9.747, 2.226, 28.544], ["Pd", 6.387, 7.903, 28.544], ["Pd", 12.866, 7.903, 28.544], ["W", 1.42, 0.809, 15.483], ["W", 14.578, 3.528, 15.45], ["W", 14.8, 6.236, 15.682], ["W", 15.033, 8.953, 15.596], ["W", 9.119, 0.274, 15.542], ["W", 9.343, 2.985, 15.445], ["W", 9.567, 5.684, 15.514], ["W", 9.896, 8.394, 15.471], ["W", 10.098, 11.09, 15.515], ["W", 4.097, 2.41, 15.377], ["W", 4.323, 5.132, 15.51], ["W", 4.552, 7.819, 15.666], ["W", 17.791, 10.522, 15.508], ["W", 11.827, 1.836, 15.565], ["W", 12.13, 4.636, 15.429], ["W", 12.312, 7.303, 15.477], ["W", 12.546, 9.964, 15.559], ["W", 6.589, 1.285, 15.349], ["W", 6.888, 4.09, 15.469], ["W", 7.077, 6.755, 15.51], ["W", 7.296, 9.451, 15.463], ["W", 2.744, 1.623, 13.224], ["W", 2.975, 4.353, 13.261], ["W", 16.182, 7.041, 13.337], ["W", 16.447, 9.728, 13.294], ["W", 10.475, 1.071, 13.27], ["W", 10.715, 3.777, 13.254], ["W", 10.959, 6.485, 13.247], ["W", 11.217, 9.19, 13.251], ["W", 5.231, 0.516, 13.229], ["W", 5.482, 3.25, 13.23], ["W", 5.716, 5.964, 13.279], ["W", 5.962, 8.647, 13.294], ["W", 0.0, 0.0, 13.265], ["W", 13.207, 2.698, 13.258], ["W", 13.461, 5.424, 13.267], ["W", 13.705, 8.108, 13.29], ["W", 13.967, 10.791, 13.268], ["W", 7.988, 2.158, 13.235], ["W", 8.218, 4.876, 13.249], ["W", 8.469, 7.569, 13.268], ["W", 8.728, 10.272, 13.252], ["W", 4.108, 2.437, 11.008], ["W", 4.357, 5.147, 11.018], ["W", 4.607, 7.841, 11.024], ["W", 17.819, 10.537, 11.023], ["W", 11.833, 1.887, 11.013], ["W", 12.089, 4.595, 11.007], ["W", 12.337, 7.298, 11.013], ["W", 12.594, 9.994, 11.011], ["W", 6.605, 1.347, 10.999], ["W", 6.854, 4.061, 11.009], ["W", 7.098, 6.764, 11.018], ["W", 7.348, 9.457, 11.014], ["W", 1.363, 0.808, 11.003], ["W", 14.574, 3.519, 11.011], ["W", 14.827, 6.225, 11.017], ["W", 15.082, 8.914, 11.023], ["W", 9.097, 0.263, 11.017], ["W", 9.348, 2.973, 11.007], ["W", 9.594, 5.677, 11.01], ["W", 9.842, 8.378, 11.007], ["W", 10.094, 11.078, 10.997], ["Si", 5.279, 3.625, 17.405], ["Si", 7.636, 2.28, 17.356], ["Si", 15.553, 7.942, 17.91], ["Si", 8.708, 9.738, 17.473], ["Pd", 6.245, 11.279, 17.683], ["Pd", 13.834, 11.132, 17.76], ["Pd", 3.527, 5.828, 18.023], ["Pd", 11.197, 6.104, 17.714], ["Pd", 16.594, 10.101, 17.908], ["Pd", 11.083, 9.874, 17.841], ["Pd", 2.923, 3.204, 17.833], ["Pd", 8.722, 4.395, 17.94], ["Pd", 5.253, 1.334, 17.642], ["Pd", 9.887, 1.573, 17.862], ["Pd", 6.155, 8.508, 17.792], ["Pd", 13.208, 8.141, 17.805], ["Si", 5.611, 9.886, 19.787], ["Si", 12.236, 9.765, 19.964], ["Si", 2.505, 4.293, 19.975], ["Si", 9.002, 4.174, 20.334], ["Si", 2.615, 0.393, 20.596], ["Si", 9.177, 0.302, 19.924], ["Si", 5.718, 6.116, 20.148], ["Si", 12.212, 6.151, 19.937], ["Pd", 8.072, 9.552, 19.79], ["Pd", 14.598, 9.43, 19.896], ["Pd", 4.97, 3.798, 19.78], ["Pd", 11.328, 3.839, 19.764], ["Pd", 11.517, 0.799, 19.858], ["Pd", 4.956, 0.632, 20.111], ["Pd", 14.543, 6.528, 19.872], ["Pd", 8.088, 6.361, 19.99], ["Pd", 14.055, 2.268, 19.862], ["Pd", 7.595, 2.229, 19.753], ["Pd", 17.143, 7.929, 19.82], ["Pd", 10.603, 7.93, 19.759], ["Si", 12.266, 2.298, 21.541], ["Si", 5.857, 2.275, 21.544], ["Si", 15.438, 7.956, 21.606], ["Si", 8.952, 7.964, 21.537], ["Pd", 6.744, 11.282, 21.629], ["Pd", 7.275, 0.077, 21.613], ["Pd", 3.756, 5.694, 21.615], ["Pd", 10.372, 5.781, 21.624], ["Pd", 16.771, 10.117, 21.62], ["Pd", 10.263, 10.013, 21.676], ["Pd", 13.47, 4.509, 21.563], ["Pd", 6.982, 4.457, 21.655], ["Pd", 3.291, 2.49, 21.611], ["Pd", 9.756, 2.194, 21.581], ["Pd", 6.403, 8.059, 21.571], ["Pd", 12.84, 7.97, 21.624], ["Si", 5.643, 9.839, 23.435], ["Si", 12.151, 9.846, 23.4], ["Si", 2.521, 4.178, 23.423], ["Si", 9.009, 4.181, 23.444], ["Si", 2.608, 0.379, 23.466], ["Si", 9.088, 0.375, 23.407], ["Si", 5.733, 6.064, 23.428], ["Si", 12.211, 6.047, 23.423], ["Pd", 8.055, 9.457, 23.353], ["Pd", 14.541, 9.448, 23.35], ["Pd", 4.932, 3.784, 23.39], ["Pd", 11.384, 3.762, 23.335], ["Pd", 11.455, 0.789, 23.357], ["Pd", 4.983, 0.776, 23.285], ["Pd", 14.577, 6.442, 23.335], ["Pd", 8.108, 6.453, 23.287], ["Pd", 13.999, 2.252, 23.293], ["Pd", 7.537, 2.276, 23.348], ["Pd", 17.136, 7.914, 23.356], ["Pd", 10.647, 7.919, 23.398], ["Si", 11.017, 3.646, 17.398], ["Pd", 13.556, 4.68, 17.932], ["Pd", 6.231, 5.715, 17.837], ["Pd", 2.682, 0.563, 18.214], ["Si", 13.494, 2.287, 17.516], ["Pd", 8.691, 7.339, 17.607]]}, "run_times": ["r²SCAN relaxation of a bulk crystal, in our DFT code (1 atoms): 5 s on 8 vCPUs (AMD EPYC).", "r²SCAN relaxation of a bulk crystal, in our DFT code (9 atoms): 11 s on 16 vCPUs (AMD EPYC).", "r²SCAN relaxation of the bulk crystals on their common plane lattice, in our DFT code (9 atoms): 416 s on 16 vCPUs (Intel Xeon).", "search for the stack's forms with the learned potentials PET-MAD-XS and PET-MAD, 2 runs (235 atoms): 2,515 to 2,647 s each on 16 vCPUs (Intel Xeon).", "r²SCAN relaxation of the stack, in our DFT code, 6 runs (232 to 235 atoms): 577 to 5,691 s each on 32 vCPUs (AMD EPYC, Intel Xeon).", "r²SCAN single point of a strained bulk crystal, in our DFT code, 2 runs (1 to 9 atoms): 57 to 300 s each on 16 vCPUs (AMD EPYC, Intel Xeon).", "r²SCAN single point, in our DFT code, 4 runs (105 to 235 atoms): 50 to 120 s each on one H100.", "r²SCAN relaxation of one of the parted halves, in our DFT code (105 atoms): 219 s on 16 vCPUs (AMD EPYC).", "r²SCAN single point, in our DFT code, in which at least one calculation stopped for want of memory: 1,121 s on 16 vCPUs (Intel Xeon).", "PBEsol relaxation of a bulk crystal, in our DFT code (1 atoms): 4 s on 8 vCPUs (AMD EPYC).", "PBEsol relaxation of a bulk crystal, in our DFT code (9 atoms): 14 s on 16 vCPUs (AMD EPYC).", "PBEsol single point, in our DFT code, in which at least one calculation stopped for want of memory: 1,259 s on 16 vCPUs (Intel Xeon).", "PBEsol single point, in our DFT code, 2 runs (105 to 235 atoms): 33 to 70 s each on one H100.", "RPBE relaxation of a bulk crystal, in our DFT code (1 atoms): 5 s on 8 vCPUs (AMD EPYC).", "RPBE relaxation of a bulk crystal, in our DFT code (9 atoms): 60 s on 16 vCPUs (Intel Xeon).", "RPBE single point, in our DFT code (105 atoms): 1,366 s on 16 vCPUs (AMD EPYC).", "r²SCAN relaxation of one of the parted halves, in our DFT code (124 atoms): 19 s on one H100.", "PBEsol single point, in our DFT code (124 atoms): 379 s on 32 vCPUs (AMD EPYC).", "RPBE single point, in our DFT code (124 atoms): 317 s on 32 vCPUs (AMD EPYC).", "RPBE single point, in our DFT code (235 atoms): 72 s on one H100.", "PBEsol single point of a strained bulk crystal, in our DFT code (9 atoms): 283 s on 16 vCPUs (Intel Xeon).", "RPBE single point of a strained bulk crystal, in our DFT code (9 atoms): 137 s on 16 vCPUs (AMD EPYC).", "r²SCAN transmission in our DFT code, 2 runs (448 atoms): 239 to 327 s each on one H100.", "PBEsol transmission in our DFT code (448 atoms): 329 s on one H100.", "LAK transmission in our DFT code (448 atoms): 673 s on one H100.", "PBEsol+SOC transmission in our DFT code (448 atoms): 1,645 s on one H100."]}